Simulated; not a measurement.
{"film": "amorphous In–Ga–Zn oxide (In:Ga:Zn = 1:2:1)", "defect": "an oxygen vacancy", "method": "Plane-wave PAW DFT in VASP 6.6.1, with the potentials In_d, Ga_d_GW, Zn, O and H, at 450 eV, in a periodic amorphous cell of about 72 metal atoms, made self-consistent at the one k-point (¼, ¼, ¼). Each run begins with a rough one in PBEsol, which in a charged cell gives a BRMIX warning, as it starts from neutral atoms. Every run is a single point at a structure that r²SCAN relaxed in our DFT code, in a cell that a learned potential had quenched. A defect's structure is a minimum from a search about one site. It needn't be the lowest there, nor its charge the stable one. The cell has one defect for about 100 O, and a uniform background cancels any charge. Its O are matched to the perfect film's by the least movement, which also names any vacant site, and a distance from the defect is from the nearest of that site and its H. The O K edge is the absorption of X-rays by one O's 1s electron, in the dipole approximation, as the mean of three polarisations. The cell is made self-consistent, without spin, with a whole 1s electron or half of one taken from that O and from the cell, in the meta-GGA r²SCAN or LAK. With that density held, the empty levels are found at four special k-points. A line's energy is its level, plus the cost in total energy of the whole hole in the same functional, plus one constant for each method, which puts crystalline ZnO's highest peak at 537.6 eV, the median of seven published spectra, which span 1.1 eV. Lines are Gaussians, 1 eV wide at half height, and there are no vibrations or excitations of a second electron. Everything is for 528 to 548 eV. The edge is where the cross-section first reaches 0.25 Mb, the mean energy is weighted by it, and a peak is a maximum that stands out by 3% of the highest. An initial-state shift is the depth of r²SCAN's 1s level with no hole, less the mean in the perfect cell. For that, the levels of the half of the atoms that lie furthest from the defect are aligned with the perfect cell's. The O is the hydroxyl's, or at a vacancy the one within 4 Å whose level the vacancy changes most, up or down. It's compared with the O at the same site of the perfect film. A film's spectrum would be the mean over all its O. The initial-state shifts aren't corrected for the charged defect's periodic images or background. In, Ga and Zn count as bonded to O within 2.65, 2.35 and 2.5 Å, and to H within 2.45, 2.2 and 2.25, and H to O within 1.3.", "film's_making": "The film is modelled by 8 cubic, periodic and stoichiometric cells of 171 atoms, with no surface and no hydrogen of their own. A learned potential cooled each from a melt, at 10 K/ps from 1,900 to 700 K, at no pressure. r²SCAN relaxed the cells to zero pressure, though a cube keeps a shear stress of about 1 GPa, and aged them: it put a vacancy (neutral, and +2) or a proton at each O, or a hydride beside each metal atom, relaxed, undid that and relaxed again, and kept any form that was over 0.04 eV lower with no O–O or metal–metal bond. A wider search can still find lower ones. A sputtered or ALD film isn't made so, and its structure may differ.", "known_errors": "At three sites in r²SCAN with a whole hole, a 3×3×3 mesh in place of the four k-points changed the cross-section by 1% on average, and moved the edge and peaks by at most 0.1 eV, though a faint peak can come or go. No larger cell was tried, and no second code has repeated a spectrum.", "lab_check": "Six measured peaks of crystalline β-Ga₂O₃, In₂O₃ and Mg(OH)₂ were compared with our nearest ones. On the scale that we had fixed beforehand, from the highest peaks of ZnO and MgO, r²SCAN's with a whole hole were 1.0 eV off on average, or 30% of the peaks' spacing, which misses our bar of 15%. That matched different peaks of MgO, so after seeing the spectra we set the scale here on ZnO alone. On it the miss is 0.5 eV (15%) with a whole hole in either functional, which is no fresh test. Half a hole does as well on the oxides, but gives no separate first peak in the hydroxide. The heights weren't checked, and we found no measured spectrum of a film like these or of a defect.", "series": "O K edges: oxygen vacancies in amorphous In–Ga–Zn oxide (In:Ga:Zn = 1:2:1)", "cell": {"name": "cell 4, site 90", "atoms_with_no_defect": "In18 Ga36 Zn18 O99", "side_Å": 12.97, "film's_density_g/cm³": 5.66}, "charge": "+2", "metals_about_the_vacant_site_in_the_perfect_film": "GaZn3", "atoms_within_4_Å_of_the_defect_or_described_below,_by_their_numbers_in_this_cell,_xyz_in_Å": "the vacant site: 0.00 0.00 0.00; Zn 59: 0.51 -1.67 -1.41; O 74: -1.96 0.50 1.05; Zn 61: -1.66 1.63 -0.46; O 92: -1.13 -2.05 -0.59; Ga 44: -2.45 -1.17 0.42; Zn 67: 1.49 0.11 2.51; O 144: -1.57 1.16 -2.32; O 156: 0.26 1.54 2.61; O 132: 1.39 -0.58 -2.65; O 73: 1.00 -1.76 2.31; O 118: 1.37 -2.91 -0.03; O 121: 2.99 -0.34 1.37; In 3: -0.37 -3.21 1.32; O 166: -3.36 -0.25 -1.02; O 72: -1.07 3.35 0.10; In 9: -0.02 0.67 -3.60; O 142: -2.13 -2.29 1.91; In 6: -1.76 1.26 2.96; Ga 23: 2.70 -2.17 1.21; O 107: -1.29 -1.17 -3.53", "O": "atom 92", "is": "the most changed O within 4 Å", "neighbours_(and_how_many_O_each_metal_has)": "Zn at 1.87 Å (3 O), Ga at 1.88 Å (5 O), Zn at 2.09 Å (4 O), In at 2.36 Å (6 O)", "from_the_defect_Å": 2.41, "in_the_perfect_film": "Ga at 1.92 Å (5 O), Zn at 1.92 Å (4 O), Zn at 1.95 Å (4 O), In at 2.41 Å (6 O)", "moved_from_there_Å": 0.26, "initial-state_shift_in_r²SCAN_eV": -0.12, "of_which_the_change_from_the_perfect_film_eV": 0.76, "absorption_in_the_perfect_film": {"cross-section_in_Mb_at_every_0.5_eV_from_528_eV": {"r²SCAN, whole hole": "0.00 0.00 0.00 0.00 0.00 0.01 0.04 0.09 0.17 0.33 0.56 0.77 0.85 0.92 0.99 0.88 0.75 0.67 0.57 0.53 0.63 0.73 0.71 0.60 0.54 0.63 0.82 0.89 0.77 0.62 0.48 0.37 0.36 0.39 0.39 0.37 0.38 0.41 0.41 0.40 0.39", "r²SCAN, half a hole": "0.00 0.00 0.00 0.01 0.02 0.04 0.07 0.12 0.21 0.36 0.53 0.65 0.74 0.91 0.99 0.89 0.87 0.79 0.67 0.65 0.76 0.85 0.79 0.65 0.62 0.72 0.88 0.98 0.98 0.86 0.64 0.52 0.52 0.51 0.46 0.44 0.47 0.49 0.49 0.47 0.47", "LAK, whole hole": "0.00 0.00 0.00 0.00 0.01 0.02 0.05 0.10 0.19 0.36 0.59 0.74 0.82 0.92 0.99 0.84 0.70 0.62 0.53 0.51 0.60 0.70 0.67 0.56 0.51 0.60 0.76 0.83 0.74 0.60 0.48 0.38 0.37 0.40 0.38 0.36 0.38 0.41 0.41 0.40 0.39"}, "peaks_in_eV_(and_Mb)": {"r²SCAN, whole hole": "535.0 (0.99), 538.7 (0.74), 541.4 (0.89)", "r²SCAN, half a hole": "534.9 (1.00), 538.5 (0.85), 541.8 (0.99)", "LAK, whole hole": "534.9 (0.99), 538.6 (0.71), 541.4 (0.84), 544.5 (0.40)"}, "edge_eV": {"r²SCAN, whole hole": 532.3, "r²SCAN, half a hole": 532.14, "LAK, whole hole": 532.23}, "mean_energy_eV": {"r²SCAN, whole hole": 539.12, "r²SCAN, half a hole": 539.44, "LAK, whole hole": 539.11}}, "absorption_with_the_defect": {"cross-section_in_Mb_at_every_0.5_eV_from_528_eV": {"r²SCAN, whole hole": "0.00 0.00 0.00 0.00 0.00 0.01 0.03 0.08 0.15 0.28 0.53 0.84 0.99 0.98 1.01 1.04 0.93 0.72 0.62 0.60 0.62 0.66 0.69 0.70 0.66 0.56 0.53 0.55 0.49 0.43 0.45 0.50 0.46 0.37 0.34 0.35 0.36 0.35 0.35 0.38 0.44", "r²SCAN, half a hole": "0.00 0.00 0.00 0.00 0.01 0.02 0.06 0.11 0.18 0.30 0.50 0.70 0.80 0.87 1.05 1.20 1.04 0.86 0.78 0.73 0.76 0.79 0.83 0.89 0.84 0.73 0.68 0.62 0.55 0.55 0.61 0.63 0.53 0.46 0.45 0.44 0.41 0.39 0.40 0.45 0.52", "LAK, whole hole": "0.00 0.00 0.00 0.00 0.00 0.02 0.06 0.12 0.20 0.36 0.62 0.81 0.82 0.87 1.01 1.08 0.92 0.67 0.56 0.55 0.58 0.61 0.65 0.68 0.65 0.56 0.53 0.52 0.46 0.41 0.45 0.49 0.45 0.37 0.34 0.34 0.35 0.35 0.35 0.39 0.44"}, "peaks_in_eV_(and_Mb)": {"r²SCAN, whole hole": "535.5 (1.04), 539.4 (0.70), 543.5 (0.50)", "r²SCAN, half a hole": "535.5 (1.20), 539.6 (0.89), 543.3 (0.64)", "LAK, whole hole": "535.4 (1.08), 539.5 (0.68), 543.5 (0.49)"}, "edge_eV": {"r²SCAN, whole hole": 532.41, "r²SCAN, half a hole": 532.34, "LAK, whole hole": 532.21}, "mean_energy_eV": {"r²SCAN, whole hole": 538.84, "r²SCAN, half a hole": 539.16, "LAK, whole hole": 538.8}}, "change_from_the_perfect_film_eV": {"edge": {"r²SCAN, whole hole": 0.11, "r²SCAN, half a hole": 0.2, "LAK, whole hole": -0.02}, "mean energy": {"r²SCAN, whole hole": -0.29, "r²SCAN, half a hole": -0.28, "LAK, whole hole": -0.31}}, "run_times": ["r²SCAN ground state, with core levels and field gradients, in VASP, 2 runs (170 to 171 atoms): 685 to 1,137 s each on 16 vCPUs (AMD EPYC).", "r²SCAN single point with a core hole, and its absorption at that density, in VASP, 2 runs (170 to 171 atoms): 2,158 to 2,197 s each on 16 vCPUs (AMD EPYC, Intel Xeon).", "r²SCAN single point with half a core hole, and its absorption at that density, in VASP, 2 runs (170 to 171 atoms): 1,759 to 1,874 s each on 16 vCPUs (AMD EPYC, Intel Xeon).", "LAK single point with a core hole, and its absorption at that density, in VASP, 2 runs (170 to 171 atoms): 1,824 to 3,081 s each on 16 vCPUs (AMD EPYC, Intel Xeon).", "LAK ground state, with core levels and field gradients, in VASP, 2 runs (170 to 171 atoms): 567 to 724 s each on 16 vCPUs (Intel Xeon)."]}